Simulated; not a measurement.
{"formula": "MgRh2Ga2", "space_group": "P4/mbm", "property": "plasma frequency and Fermi velocity", "method": {"name": "r²SCAN", "program": "The DFT code and BoltzTraP2 26.3.1", "known_error": "In our tests on 28 metals, its plasma frequencies missed the measured ones by 13% in the median and were mostly too high, most of all in the magnets Fe and FeSn, at 1.7 and 2.6 times the measured."}, "notes": ["BoltzTraP2 interpolated the bands from 345 irreducible k-points. The sums over the Fermi surface are at 300 K, without spin–orbit coupling. The plasma frequency is Drude's, unscreened. All electrons are taken to have one mean free path λ, which isn't calculated. Correlations that make electrons heavier are left out."], "structure": {"cell": {"a": 7.13, "c": 2.952}, "sites": [["Mg", "2a", 0, 0, 0], ["Rh", "4g", 0.1489, 0.6489, 0], ["Ga", "4h", 0.3519, 0.8519, 0.5]], "relaxed_in": "r²SCAN", "starting_structure": "a calculated one from the Alexandria database"}, "values": {"plasma_frequency_eV": 4.97, "rms_fermi_velocity_1e5_m_per_s": 7.36, "resistivity_times_mean_free_path_1e-16_ohm_m2": 15.1, "lowest_plasma_frequency_eV": 4.76, "highest_plasma_frequency_eV": 5.07, "resistivity_times_mean_free_path_along_best_axis_1e-16_ohm_m2": 14.9, "resistivity_times_mean_free_path_along_worst_axis_1e-16_ohm_m2": 15.1}, "ground_state": {"method": "r²SCAN", "program": "dft", "energy_above_hull_meV_per_atom": 43, "magnetic_order": "none"}, "notes_on_the_results": {"notes": ["The plasma frequency is 5.07 eV in the ab plane and 4.76 along c, with a root mean square of 4.97. On their own k-mesh, these sums have 0.26 states per eV and atom at the Fermi level.", "The resistivity times λ is 15.1 × 10⁻¹⁶ Ω m² in the ab plane and 14.9 along c, with a harmonic mean of 15.1.", "The remaining notes are on the crystal's structure and ground state.", "Another structure of this formula, one from OQMD in space group P4/mbm too but with its atoms arranged differently, lies 24 meV per atom below the crystal."]}, "run_times": {"this_property": ["r²SCAN single point with band energies (10 atoms, 288 k-points, bands at 66 k-points): 19 s on 4 vCPUs (AMD EPYC).", "r²SCAN single point with band energies, 4 runs (10 atoms, 288 k-points): from 10 s (bands at 150 k-points) to 13 s (bands at 320 k-points) on 16 vCPUs (AMD EPYC), summing to 45 s.", "BoltzTraP2, band interpolation and Boltzmann transport, 3 runs (10 atoms, 5 bands): from 6 s (345 irreducible k-points) to 7 s (150 irreducible k-points) on 4 vCPUs (Intel Xeon), summing to 20 s.", "Together these used 15 vCPU-minutes."]}}